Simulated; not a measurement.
{"formula": "AuBrF2", "space_group": "Pnna", "property": "electric field gradients and quadrupole couplings", "method": {"name": "r²SCAN+rVV10", "program": "dft", "known_error": "These runs use's own PAW data, which differ from the ground state's."}, "notes": ["The gradients are for atoms at rest. Vzz is the tensor's principal value of largest size. A coupling is the size of eQVzz/h, for the isotope's tabulated quadrupole moment Q (Stone, IAEA, INDC(NDS)-0833, 2021).", "Spin–orbit coupling is left out, which can move the gradients at and beside Au. In our tests it moved some heavy elements' by next to nothing, and Bi's in Bi₂Se₃ by over half.", "The remaining notes are on the crystal's structure and ground state.", "In our tests on compounds of Rh, Ir, Pd, Pt or Au with oxygen or a halogen, the gap in r²SCAN+rVV10 was typically 30 to 50% narrower than HSE06's, which may itself be too wide."], "structure": {"cell": {"a": 7.338, "b": 4.211, "c": 9.644}, "sites": [["Au", "4c", 0.25, 0, 0.0813], ["Br", "4d", 0.054, 0.25, 0.25], ["F", "8e", 0.1162, 0.2198, 0.9355]], "relaxed_in": "r²SCAN+rVV10", "starting_structure": "a calculated one from the Open Quantum Materials Database"}, "values": {"sites": {"Au": {"Vzz_1e21_V_per_m2": -8.49, "asymmetry": 0.07, "Vzz_axis": "at 82° to its shortest bond (to F)", "isotope": "197Au", "quadrupole_coupling_size_MHz": 112, "highest_NQR_line_MHz": 56.2}, "Br": {"Vzz_1e21_V_per_m2": -61.7, "asymmetry": 0.39, "isotope": "79Br", "quadrupole_coupling_size_MHz": 460, "highest_NQR_line_MHz": 236}, "F": {"Vzz_1e21_V_per_m2": 23.3, "asymmetry": 0.07}}}, "ground_state": {"method": "r²SCAN+rVV10", "program": "dft", "energy_above_hull_meV_per_atom": 0, "magnetic_order": "none"}, "notes_on_the_results": {"notes": ["Among the atoms of Au, Vzz lies along 2 different directions.", "By Löwdin's projections in the DFT code, Au's d orbitals hold 9.09 electrons, and dxy + dx²−y² − (dxz + dyz)/2 − dz² is −0.68, with z along the axis of Vzz. These counts move charge from anions to cations, so they compare only between sites with like neighbours, and to about 0.03 electron. A positive imbalance makes Vzz more positive, but uneven p orbitals, which aren't counted, often outweigh it.", "The gradient at Au is less sure than the known error says. Those of linear gold(I) were 11 to 38% too small, and those of square-planar gold(III) up to 1.9 mm/s off, most of all where the measured one is near zero."]}, "run_times": {"this_property": ["r²SCAN+rVV10 single point with electric field gradients (16 atoms, 126 k-points): 30 s on 4 vCPUs (Intel Xeon).", "r²SCAN+rVV10 single point (16 atoms, 126 k-points): 56 s on 4 vCPUs (Intel Xeon).", "Together these used 5.7 vCPU-minutes."]}}